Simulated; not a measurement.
{"material": "amorphous Ta₀.₉Si₀.₁O₂.₄₅ on InGaAs₂", "family": "amorphous insulators on silicon, germanium and other cubic channels", "design": {"channel": "InGaAs2", "host": "Ta", "guest": "Si", "share": 0.1, "nitrogen": 0}, "what": "band alignment of amorphous Ta₀.₉Si₀.₁O₂.₄₅ and InGaAs₂(001), as the mean of 10 stacks", "method": "A stack is periodic, with two abrupt interfaces on InGaAs₂(001), and has no native oxide, interlayer, hydrogen or fixed charge. Both of the channel's faces end in Ga and In. The insulator has just enough extra anions to take the electrons of the faces' cut bonds. The channel is an unstrained, ordered cell of eight atoms, and not a random alloy. The insulator was melted and quenched between the faces by the learned potential PET-MAD, with every mass set to 25 u, under restraints that keep the channel whole, its back bonds free of anions, the anions apart and the film unpolarised. Then r²SCAN relaxed it for up to about eight steps at one k-point, with the channel's inner planes held, and lined up the two sides by the potentials at their atoms. The insulator's edges are medians over 6 cells of the glass alone, which PET-MAD quenched and r²SCAN relaxed. They are from PBE0 with 1/ε∞ of exact exchange, in one snapshot of PET-MAD's zero-point and 300 K vibrations. The channel's edges are HSE06's at r²SCAN's lattice, with the valence edge raised as spin–orbit coupling raises r²SCAN's. The code is our DFT code, but for the channel's lattice and spin–orbit shift and the glass's ε∞, which are VASP's. The optical permittivity is from r²SCAN in VASP.", "check_against_measurements": {"summary": "This method failed its check, against internal photoemission from one group on 12 channels and photoemission from seven groups on silicon. Between channels, a change in the insulator's conduction edge over the channel's valence edge was 0.68 eV off (root mean square), where 0.5 was allowed and predicting no change gives 0.70. A change of insulator was 0.69 eV off for electrons, against 0.64, and 0.87 for holes, against 0.92. Without silica, both were about twice as far off as predicting no change. Against internal photoemission, the conduction edges of insulators other than silica lay 0.5 eV too low on silicon, on average, and 0.5 eV too high on germanium. Barriers for holes were 0.7 eV too high on average, and Al₂O₃'s and HfO₂'s on silicon 0.9 to 2.3 eV too high. Nine of the alloy channels weren't compared, SiGe among them. The channel's gap, which the barrier for electrons subtracts, is unchecked, as are the density, the permittivity and the bonds.", "properties": {}}, "caveats": ["The potential feels no long-range field, and it sets where the ions near the interface end up, and so the interface's dipole. Melting eight pairs again in r²SCAN moved their mean barriers by up to 0.7 eV, and the standard errors leave that out.", "A stack has a gap if r²SCAN gives it over 0.3 eV at its one k-point. The others are averaged in, and the mean is unsound if they are the majority.", "By our own rule, a cell is partly crystallised if its cations' strongest Bragg peak is over half a perfect crystal's. Glassy ones have 0.15 to 0.4 of it, and some lie between.", "The hybrid's gaps of these glasses can miss those of real films by about 2 eV either way. Silica's is 9.9 eV against a measured 8.9 (Afanas'ev and Stesmans, 2000)."], "percent_of_stacks_with_a_gap": 100.0, "channel_gap_ev": 0.52, "values": {"electron_barrier_ev": 1.94, "hole_barrier_ev": 3.328, "insulator_gap_ev": 5.788, "density_g_cm3": 6.318, "optical_permittivity": 3.67}, "standard_errors_of_sampling": {"electron_barrier_ev": 0.083, "hole_barrier_ev": 0.101, "insulator_gap_ev": 0.099, "density_g_cm3": 0.138, "optical_permittivity": 0.089}, "standard_deviation_between_stacks_ev": 0.234, "with_the_glass_edges_from": {"r2scan": {"electron_barrier_ev": 1.212, "hole_barrier_ev": 2.306}, "hse06": {"electron_barrier_ev": 1.59, "hole_barrier_ev": 2.998}, "dielectric_dependent_pbe0_at_rest": {"electron_barrier_ev": 2.012, "hole_barrier_ev": 3.53}}, "partly_crystallised_but_counted_with_the_rest": {"stacks": "0 of 10", "cells_of_the_glass": "0 of 6"}, "definitions": "The barrier for holes is the channel's valence edge less the insulator's, and that for electrons is the insulator's conduction edge less the channel's. By our own rule, the glass's valence edge passes over one filled level for every 20 anions, which in oxides usually puts it 0.2 to 0.7 eV under the highest, and with nitrogen can put it further. Its conduction edge passes over up to as many empty levels that are spread over fewer than ten atoms.", "run_times": ["r²SCAN and HSE06 on the channel's crystal in our DFT code (8 atoms): 279 s on 16 vCPUs (AMD EPYC).", "melt, quench and vibrations of the glass with PET-MAD, 6 runs (100 atoms): 1,555 to 1,980 s each on 4 vCPUs (AMD EPYC).", "r²SCAN relaxation of the glass in our DFT code, 6 runs (100 atoms): 198 to 371 s each on 16 vCPUs (AMD EPYC, Intel Xeon).", "levels of the glass in our DFT code, once with HSE06 and twice with dielectric-dependent PBE0, 6 runs (100 atoms): 230 to 503 s each on 16 vCPUs (AMD EPYC, Intel Xeon).", "melt and quench of the insulator on the channel with PET-MAD, 10 runs (238 atoms): 548 to 1,627 s each on 16 vCPUs (AMD EPYC, Intel Xeon).", "r²SCAN relaxation of the stack in our DFT code, 10 runs (238 atoms): 249 to 848 s each on 16 vCPUs (AMD EPYC, Intel Xeon)."]}